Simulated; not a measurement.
{"formula": "HfSiO4", "space_group": "I4_1/amd", "property": "point defect", "of": {"defect": "W on Si's site"}, "method": {"name": "HSE06 supercell at one k-point, with the atoms relaxed from where r²SCAN left them after a search in PBEsol, and corrected for its size, with r²SCAN's changes of energy in a larger supercell of 252 atoms", "program": "VASP 6.6.1, with our DFT code for the band gap and the permittivities, and pydefect 0.10.1 for the correction", "known_error": "Twelve levels of V to Ni in five semiconductors, none an oxide or halide, lay 0.2 eV too near the valence band on average and up to 0.75; those tests had no larger supercell, no relaxation in the hybrid and no 4d or 5d guest. This method failed a later check on impurities of many sorts, though it would have passed without the cases in Ge. It missed 11 of 52 measured levels, and we allowed at most a fifth. With each missed one put at a band edge, it was off by 17% of the gap on average, and a guess of mid-gap by 24%. That leaves out 54 more, which it hadn't settled or hadn't been run for. Of the 33 in hosts other than Ge it missed 2, and was off by 9%, against that guess's 24%."}, "notes": ["Where W has a partly filled d or f shell, its levels are less sure, since its starting structures and spins come from semilocal functionals, and a hybrid too can misplace such a shell.", "Each charge's spin was chosen at a k-point that splits degenerate levels, and in PBEsol unless another came close there, so a higher one may be the true one. Only the nearest neighbours are listed, so longer bonds may be left out.", "Spin–orbit coupling is left out, though it is strong in the 5d shell of W, so any level or spin that involves that shell is less sure.", "The remaining notes are on the crystal's structure and ground state.", "The gap in r²SCAN is typically 20 to 30% too narrow, by our tests."], "caution": "Some of these results are doubtful; see the notes after them.", "values": {"host_band_gap_eV": 7.23, "stable_charges": null, "transition_levels": [{"charges": "+2/+1", "above_valence_band_eV": 3.25, "below_conduction_band_eV": 3.99}, {"charges": "+1/0", "above_valence_band_eV": 4.69, "below_conduction_band_eV": 2.54}, {"charges": "0/-1", "above_valence_band_eV": 5.28, "below_conduction_band_eV": 1.95}, {"charges": "-1/-3", "above_valence_band_eV": null, "below_conduction_band_eV": null}, {"charges": "-3/-4", "above_valence_band_eV": 6.16, "below_conduction_band_eV": 1.07}], "capture_of_a_carrier": {"charge_before": 2, "captures": "electron", "zero_phonon_line_eV": 3.99, "relaxation_energy_eV": 1.37, "mean_phonon_energy_meV": 92, "huang_rhys_factor": 14.9, "classical_barrier_to_nonradiative_capture_eV": 1.26, "emission_peak_if_radiative_eV": 2.62, "emission_width_at_300_K_eV": 0.86}}, "structure": {"origin_choice": 2, "cell": {"a": 6.582, "c": 5.971}, "sites": [["Hf", "4a", 0, 0.75, 0.125], ["Si", "4b", 0, 0.25, 0.375], ["O", "16h", 0, 0.0654, 0.1949]], "relaxed_in": "r²SCAN", "starting_structure": "a measured one from the Crystallography Open Database"}, "ground_state": {"method": "r²SCAN", "program": "our DFT code", "energy_above_hull_meV_per_atom": 0, "magnetic_order": "none"}, "notes_on_the_results": {"notes": ["Charges from +2 to −4 were calculated, in a supercell of 96 atoms whose images lie 11.1 Å apart. There, at one mean-value k-point, away from Γ, VASP relaxed 31 defect structures with PBEsol, and then, with r²SCAN, the best at each charge that the defect held. A relaxation stops, often at its first step in the second functional, once it is predicted to gain under 4 meV more in the first or 8 meV in the second, and that gain is counted. One that runs out of steps may have up to 50 meV left. The size correction (after Kumagai and Oba) uses a static permittivity of 11.6.", "VASP then relaxed the perfect cell and seven of the defect's structures in HSE06, on the same lattice. The perfect cell's atoms moved by up to 0.01 Å, which gained 0.01 eV, and the defect's structures were given the same moves beforehand. The valence-band top is the perfect cell's highest level, moved by r²SCAN's step from its k-point to the true top. The gap of 7.23 eV is HSE06's by our DFT code on r²SCAN's structure, less the 0.01 eV by which relaxing narrowed it at the cell's k-point. These values leave out spin–orbit coupling, which hardly changes the ground state's gap.", "The study in r²SCAN has these doubts. The closed shell at a charge of −2 came out unstable beside a stable open one, from whose structure it wasn't started. So a lower form or spin of it may have been missed, and its energy and levels aren't settled. The hybrid started only from its structures, so a level beside a charge of −2 isn't settled here either.", "With r²SCAN, VASP also relaxed the states that are stable or nearly so in a larger supercell, of 252 atoms whose images lie 14.5 Å apart, and corrected them likewise. That changed their energies by −0.12 eV at +2, −0.07 eV at +1, −0.02 eV at 0, −0.03 eV at −1, −0.08 eV at −2, +0.04 eV at −3 and +0.14 eV at −4. HSE06 wasn't run in that cell, and its energies at those charges are given the same changes. A still larger cell might move a level by up to as much again, either way.", "As the Fermi level rises through the gap, the defect's charge seems to go from +2 to +1, then 0, then −1, then −3, then −4. (+2/+1) lies 3.25 eV above the valence-band top and 3.99 eV below the conduction-band bottom. (+1/0) lies 4.69 eV above the valence-band top and 2.54 eV below the conduction-band bottom. (0/−1) lies 5.28 eV above the valence-band top and 1.95 eV below the conduction-band bottom. (−1/−3) isn't settled, and came out 5.99 eV above the valence-band top and 1.25 eV below the conduction-band bottom. It takes more than one electron at once (negative U), and there the charge −2 lies 0.29 eV higher. (−3/−4) lies 6.16 eV above the valence-band top and 1.07 eV below the conduction-band bottom.", "Counting from the valence-band top, the study from r²SCAN's energies, in HSE06's gap of 7.24 eV on r²SCAN's structure, has (+2/+1) at 3.37 eV; (+1/0) at 4.75 eV; (0/−1) at 5.53 eV; (−1/−3) at 5.83 eV; (−3/−4) at 6.16 eV. Not all of that study's levels are settled.", "At a charge of +2, it has 4 O at 1.75 Å, where Si had 4 O at 1.62 Å. At a charge of +1, with one unpaired electron and 84% of the atoms' spin on one W, it has 4 O at 1.80 Å, where Si had 4 O at 1.62 Å. At a charge of 0, it has 4 O at 1.84 Å, where Si had 4 O at 1.62 Å. At a charge of −1, with one unpaired electron and 76% of the atoms' spin on one W, it has 4 O at 1.92 Å, where Si had 4 O at 1.62 Å. At a charge of −3, with one unpaired electron and 75% of the atoms' spin on one W, it has 4 O at 1.84 to 2.09 Å, where Si had 4 O at 1.62 Å, and lies 0.4 Å off the site, and one O atom has moved 1.2 Å off its site.", "The defect's own relaxation in HSE06 gained 0.01 eV at +2, 0.01 eV at +1, 0.01 eV at 0, 0.29 eV at −1, 0.02 eV at −2, 0.04 eV at −3 and 0.02 eV at −4.", "At a charge of +2 the defect can capture an electron from the conduction-band bottom, which frees 3.99 eV. The atoms then move, by 2.3 amu^½ Å in mass-weighted distance, and give 1.37 eV to phonons, so the emission peaks at 2.62 eV. Of that relaxation, 0.36 eV is the correction for the cell's size, mostly for the ions' polarisation beyond it. The motion and its forces are only those within the cell. By the forces that set off that motion, the phonons' mean energy is 92 meV, and so the Huang–Rhys factor is 15. That makes the band 0.83 eV wide at half its height in the cold, and 0.86 eV at 300 K. The two states' parabolas cross 1.3 eV up, which is the classical barrier to capture without light. Any error in HSE06's gap passes into these energies. Stiff modes rule the phonons' mean energy, so the Huang–Rhys factor is a lower bound. This isn't the light of a transition within W's own d or f shells, which wasn't calculated. In our one test, HSE06 put the emission of C in GaN 0.6 eV too low.", "HSE06 often makes so wide a gap too narrow, by a few tenths of an eV or, in the widest, by over 2 eV, so levels may lie further from one edge or both than is given, and one just inside the true gap may be missed.", "This defect has no settled list of stable charges in r²SCAN, HSE06 or DD-RSH-CAM, so the functionals aren't compared on those, or on whether it has donor or acceptor levels. Of the levels that can be compared, (0/−1) differs most: r²SCAN, HSE06 and DD-RSH-CAM put it 76%, 73% and 67% of the way up their gaps, and differ by 9% of the gap. Levels that aren't settled in r²SCAN, HSE06 or DD-RSH-CAM are left out of this comparison, and the functionals may differ more on those. These results aren't independent: each hybrid starts from r²SCAN's structures and spins and tries no other charge, and r²SCAN takes HSE06's band edges."]}, "run_times": {"this_property": ["Our DFT code, r²SCAN single point (12 atoms, 4×4×4 k-mesh): 4 s on 4 vCPUs (AMD EPYC 9R45).", "Our DFT code, HSE06 single point with band energies (12 atoms, 45 k-points, bands at 6 k-points): 41 s on 16 vCPUs (AMD EPYC).", "Our DFT code, r²SCAN single point with band energies (12 atoms, 192 k-points, bands at 4 k-points): 10 s on 4 vCPUs (AMD EPYC).", "Our DFT code, r²SCAN DFPT Γ-point phonons, permittivity and Born charges with their ground state (12 atoms, 4×4×4 k-mesh, further k-points of its own for the field's response): 31 s on 4 vCPUs (AMD EPYC 9R45).", "pydefect, finite-size charge corrections, 47 runs: 2 to 4 s each on 4 vCPUs, summing to 1.8 min.", "Its runs, timed or not, include those on the perfect crystal, and the semilocal search for the defect's structures."]}}